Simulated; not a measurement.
{"material": "rutile TiO₂ with 1 In for Ti and 1 interstitial H in 8 formula units, in the lowest arrangement found, stress-free", "wanted": "its permittivity, soft modes and gap, as a capacitor's dielectric", "series": ["rutile TiO₂ with 1 M for Ti and 1 interstitial H in 8 formula units, in the lowest arrangement found, stress-free: M changes", "rutile TiO₂ with n times 1 In for Ti and 1 interstitial H, in the lowest arrangement found, stress-free: the share changes", "rutile TiO₂ with 1 In for Ti in 8 formula units, made neutral, in the lowest arrangement found, stress-free: what makes it neutral changes"], "method": "Plane-wave PAW DFT in VASP 6.6.1 (a patched build, r10), at 0 K and without spin, in a neutral periodic cell, Ti₇InHO₁₆. It has a cutoff of 600 eV, mostly the GW potentials, a correction for Pulay stress, and 16 k-points, moved a quarter of a step off Γ. The learned potential PET-MAD relaxed all 5 distinct arrangements of the added and missing atoms. It then searched for distortions from 184 shaken starts, and PBEsol relaxed its lowest 5 minima and went on from the lowest. The arrangements had two searches, of which the second and longer favoured symmetric ones, and replaced the first only if PBEsol put it 3 meV per formula unit lower. Each functional relaxed the atoms and the lattice itself, and went on downhill wherever a vibration at Γ was unstable, alone or with a strain, whose stiffness was taken from the learned potential. So only distortions with this cell's period were tried. Force constants are by central differences: along all 72 directions in PBEsol, and along the soft and polar ones (11 in r²SCAN+rVV10 and 14 in the LDA) in the others, with PBEsol's between the rest. Optical permittivities and Born charges are by perturbation theory, which VASP doesn't have for meta-GGAs. So each permittivity that is labelled r²SCAN+rVV10 has that functional's structure and forces, but PBEsol's optical part and Born charges on that structure. For fields of 1 MV/cm, the atoms are relaxed at fixed strain under the field's forces on their zero-field Born charges, with the symmetry that the field leaves. Gaps are on a finer mesh through Γ. A hybrid's is for the r²SCAN+rVV10 structure, as PBEsol's gap there plus the hybrid's change from it on a coarse mesh. The dielectric-dependent hybrid is PBE0 with its share of exact exchange set to 1 over PBEsol's mean optical permittivity there.", "definitions": "Permittivities are relative and at fixed strain, for one domain with classical ions at 0 K, and have no part from moving walls, hopping defects or carriers. a, b and c are the conventional axes of the ideal rutile structure, as this cell deforms them. Where it shears them, values along a, b and c are along the three perpendicular directions that lie nearest to them. A mean is a third of the trace. A numerical range is for every force constant being 0.1 eV/Å² stiffer or softer, and a permittivity is given as over a value where a direction that carries a dipole is too flat to resolve. The permittivity between two fields is the change in electric displacement over the change in field, each applied to the relaxed cell. An axis's soft mode is the lowest transverse vibration that gives at least a tenth of the ions' permittivity along it, or else the one that gives most. Where several give about a tenth, a slight change in the forces can change which that is. A negative frequency is an imaginary one. A polar distortion is one that allows a polarisation which the ions on their ideal sites wouldn't, and may be only a dopant's off-centring. Shifts are from the nearest ideal sites, less the anions' mean shift. Their polarisation has no part from the electrons, and includes that of the atoms that move around a dopant or vacancy, which isn't ferroelectricity. Space groups hold within 0.012 Å, and coordinations are Hoppe's effective ones. A cell's framework is the bonds of the cations on Ti's sites, up to 1.3 times each one's mean length. The cell counts as its phase while it keeps most of the ideal framework's bonds, gains few others, and keeps roughly its shape, so it may be tilted, distorted, or rebuilt around a dopant.", "known_errors": ["Against measurements, where the first method is judged by marks that were set beforehand. In these checks alone, a cell with any polar distortion counts as having a 1/ε of 0, since none of the measured crystals is ferroelectric.", "1/ε of rutile, anatase, SnO₂ and GeO₂ at room temperature, in r²SCAN+rVV10, PBEsol and the LDA: 7 values are off by a mean 27%, 31% and 21%, or with signs −23%, −31% and −19% (mark 20%). That misses.", "1/ε of rutile, titanates and BaZrO₃ under 50 K, in r²SCAN+rVV10, PBEsol and the LDA: 6 values are off by a mean 32%, 49% and 31%, or with signs −27%, −49% and −2.7% (mark 20%). That misses.", "1/ε between undoped oxides or their axes, in r²SCAN+rVV10, PBEsol and the LDA: 20 changes are off by 23%, 24% and 26% of their mean size (mark 50%); the sign is right in 20, 20 and 20 of 20 (mark 80%). That passes. Scored again afterwards, with each polar cell's own permittivity: 20 changes are off by 24%, 26% and 26% of their mean size; the sign is right in 20, 19 and 20 of 20.", "1/ε with doping or alloying, in rutile, perovskites and MgO, where Al in rutile has only a sign, in r²SCAN+rVV10, PBEsol and the LDA: 7 changes are off by 132%, 122% and 136% of their mean size (mark 50%); the sign is right in 8, 5 and 7 of 10 (mark 80%). That misses. Scored again afterwards, with each polar cell's own permittivity: 7 changes are off by 62%, 72% and 63% of their mean size; the sign is right in 8, 6 and 7 of 10.", "SrTiO₃'s permittivity between ±1 MV/cm at room temperature, from a fit that is probably extrapolated, and which of two directions in rutile a field lowers more, in r²SCAN+rVV10, PBEsol and the LDA: 1 value is off by 39%, 54% and 17%, or with signs 39%, 54% and 17% (mark 30%); the sign is right in 1, 1 and 1 of 1 (mark 100%). That misses.", "Undoped oxides' soft modes at room temperature, in r²SCAN+rVV10, PBEsol and the LDA: 11 values are off by a mean 17%, 27% and 15%, or with signs −14%, −27% and −9% (mark 15%). That misses.", "Undoped oxides' lattice constants at room temperature, in r²SCAN+rVV10, PBEsol and the LDA: 12 values are off by a mean 0.2%, 0.3% and 1.2%, or with signs −0.2%, −0.3% and −1.2% (mark 0.5%). That passes.", "Undoped oxides' optical permittivity, which for the first method is PBEsol's on its structure, in r²SCAN+rVV10, PBEsol and the LDA: 7 values are off by a mean 15%, 16% and 15%, or with signs 15%, 16% and 15% (mark 10%). That misses.", "Undoped oxides' gaps, mostly optical ones, in HSE06, the dielectric-dependent hybrid, r²SCAN+rVV10, PBEsol and the LDA: 18 values are off by a mean 8%, 6%, 29%, 42% and 40%, or with signs −2.6%, 3.0%, −29%, −42% and −40% (mark 10%); 11 changes are off by 38%, 20%, 38%, 48% and 43% of their mean size (mark 50%); the sign is right in 10, 11, 10, 9 and 10 of 11 (mark 80%). That passes.", "Undoped rutile TiO₂ is much too soft here. Its permittivity in r²SCAN+rVV10 is about 270 along a and 440 along c, against a measured 90 and 167 at room temperature, and 115 and 251 at 4 K (Samara and Peercy). So it probably turns polar too readily with strain or dopants. In PBEsol even the stress-free crystal distorts, by its vibration at (½, ½, ¼), which the real one doesn't.", "A ferroelectric cell's permittivity is that of one frozen domain. So a dopant or strain that makes it more polar can lower it here, and yet raise it at room temperature, by bringing the Curie point nearer. No such permittivity has a check against measurements.", "A finer k-mesh moved a soft mode's force constant by up to 0.1 eV/Å² in rutile, anatase and SrTiO₃, which is about 3% of a permittivity of 100, and 30% of one of 1,000. Equivalent axes can differ by as much. Four cases were repeated whole on finer meshes, which moved their gaps by under 1%.", "In the first 63 repeats in Quantum ESPRESSO, with other potentials, PBEsol's 1/ε differed by a median 3%. Soft crystals differed more: KTaO₃'s permittivity was about 330 here and 2,500 there, and BaO's 109 and 75.", "A doped cell is one arrangement, and not an average over them. So the arrangement, and the cell's shape, can decide the sign of a change, and of a trend with the share.", "The learned potential slightly favours polar forms. Of the first 135 cells that were searched again from another seed, two ended lower, by 1 and 4 meV per formula unit. "], "static_permittivity_along_a_b_c": {"r²SCAN+rVV10": [80.4, 88.0, 75.1], "PBEsol": [91.5, 95.3, 84.1], "LDA": [82.2, 80.9, 77.3]}, "mean_static_permittivity": {"r²SCAN+rVV10": 81.2, "PBEsol": 90.3, "LDA": 80.1}, "principal_static_permittivities": {"r²SCAN+rVV10": [44.7, 72.9, 126], "PBEsol": [40.7, 80.8, 149], "LDA": [51.1, 75.8, 113]}, "optical_permittivity_along_a_b_c": {"PBEsol on the r²SCAN+rVV10 structure": [6.51, 6.51, 7.38], "PBEsol": [6.46, 6.45, 7.34], "LDA": [6.66, 6.63, 7.47]}, "along b (the most polarisable axis in PBEsol)": {"static_permittivity's_numerical_range": {"r²SCAN+rVV10": [84.4, 92.1], "PBEsol": [90.5, 101], "LDA": [78.3, 83.9]}, "permittivity_between_fields_of_±1_MV_per_cm": {"r²SCAN+rVV10": 86.0, "PBEsol": 90.7, "LDA": 80.2}, "polarisation_gained_in_each_field_uC_per_cm2": {"r²SCAN+rVV10": [7.1, 7.96], "PBEsol": [7.11, 8.78], "LDA": [6.64, 7.39]}, "energy_stored_in_each_field_J_per_cm3": {"r²SCAN+rVV10": [3.43, 3.98], "PBEsol": [3.33, 4.4], "LDA": [3.22, 3.73]}}, "soft_mode_along_a_b_c_per_cm": {"r²SCAN+rVV10": [75, 75, 115], "PBEsol": [67, 67, 110], "LDA": [171, 77, 114]}, "its_share_of_the_ions'_permittivity": {"r²SCAN+rVV10": [0.12, 0.2, 0.16], "PBEsol": [0.25, 0.23, 0.12], "LDA": [0.54, 0.13, 0.17]}, "the_cell's_lowest_and_highest_optical_vibration_per_cm": {"PBEsol": [67, 3252]}, "gap_eV": {"r²SCAN+rVV10": 2.54, "PBEsol": 2.17, "LDA": 2.15, "HSE06": 3.73, "dielectric-dependent hybrid": 3.5}, "dielectric-dependent_hybrid's_share_of_exact_exchange": 0.147, "space_group": {"r²SCAN+rVV10": "P1, whose arrangement is itself polar", "PBEsol": "P1, whose arrangement is itself polar", "LDA": "P1, whose arrangement is itself polar"}, "a_b_c_A": {"r²SCAN+rVV10": [4.708, 4.584, 3.001], "PBEsol": [4.722, 4.594, 2.991], "LDA": [4.684, 4.522, 2.969]}, "angles_deg": {"r²SCAN+rVV10": [89.8, 90.0, 88.5], "PBEsol": [89.8, 90.0, 88.4], "LDA": [89.8, 90.0, 88.7]}, "volume_per_formula_unit_A3": {"r²SCAN+rVV10": 32.38, "PBEsol": 32.43, "LDA": 31.44}, "mean_polar_shift_of_Ti_along_a_b_c_A": {"r²SCAN+rVV10": [0.017, 0.061, 0.01], "PBEsol": [0.019, 0.071, 0.014], "LDA": [0.012, 0.049, 0.01]}, "polarisation_of_the_ions'_shifts_by_formal_charges_uC_per_cm2": {"r²SCAN+rVV10": 11.2, "PBEsol": 12.8, "LDA": 8.7}, "what_explains_them_in_r²SCAN+rVV10": {"by_element": {"Ti": {"mean_bond_A": 1.945, "shortest_bond_A": 1.831, "coordination": 5.6, "largest_shift_A": 0.22, "mean_PBEsol_born_charge_along_a_b_c_e": [5.86, 5.79, 6.86]}, "In": {"mean_bond_A": 2.128, "shortest_bond_A": 2.097, "coordination": 6.0, "largest_shift_A": 0.03, "mean_PBEsol_born_charge_along_a_b_c_e": [3.81, 3.67, 4.13]}, "O": {"largest_shift_A": 0.23, "mean_PBEsol_born_charge_along_a_b_c_e": [-2.83, -2.81, -3.28]}, "H": {"mean_bond_A": 0.98, "shortest_bond_A": 0.98, "coordination": 1.0, "largest_shift_A": 0.22, "mean_PBEsol_born_charge_along_a_b_c_e": [0.47, 0.84, 0.39]}}, "framework's_bonds": {"ideal": 48, "lost": 0, "new": 0}, "valence_edge": {"over_the_mean_potential_at_the_oxygen_cores_eV": 122.63, "elements'_shares": {"O": 0.98}}, "conduction_edge": {"over_the_mean_potential_at_the_oxygen_cores_eV": 125.16, "elements'_shares": {"Ti": 0.95, "O": 0.05}}}, "changes": {"from": "rutile TiO₂, stress-free", "1000 over the mean static permittivity": {"r²SCAN+rVV10": 9.2, "PBEsol": 9.0, "LDA": 8.4, "methods_agree_on_the_sign": "yes"}, "the permittivity between fields of ±1 MV/cm along the most polarisable axis": {"r²SCAN+rVV10": -218.0, "PBEsol": -324.3, "LDA": -191.8, "methods_agree_on_the_sign": "yes"}, "the gap, in eV": {"r²SCAN+rVV10": 0.33, "PBEsol": 0.3, "LDA": 0.31, "HSE06": 0.33, "dielectric-dependent hybrid": 0.5, "methods_agree_on_the_sign": "yes"}}, "wholly_in_r²SCAN+rVV10": {"method": "The same structure and force constants, with r²SCAN+rVV10's own optical permittivity and Born charges, from finite fields on a k-mesh of their own. In tests in PBEsol, such meshes made the optical permittivity 2 to 3% too low.", "static_permittivity_along_a_b_c": [78.3, 83.3, 71.3], "optical_permittivity_along_a_b_c": [5.7, 5.68, 6.5]}, "r²SCAN+rVV10_structure": {"cell_A": [[4.768, 4.644, 0.006], [4.647, -4.524, -0.007], [-4.708, -0.069, -6.002]], "fractional_positions": {"Ti": "0.3955 0.8674 0.7567; 0.1413 0.6336 0.2613; 0.8718 0.3646 0.7302; 0.6184 0.1102 0.2457; 0.0134 0.0068 0.9952; 0.7743 0.7450 0.4988; 0.4716 0.4839 0.0043", "In": "0.2514 0.2500 0.4994", "O": "0.3970 0.1804 0.7775; 0.3731 0.5920 0.7781; 0.0572 0.7582 0.5005; 0.4412 0.7399 0.5026; 0.0934 0.3203 0.2199; 0.1206 0.9055 0.2226; 0.1874 0.4858 0.9972; 0.8632 0.0694 0.7460; 0.8829 0.6786 0.7463; 0.5656 0.2596 0.4988; 0.9345 0.2378 0.4985; 0.6361 0.4313 0.2558; 0.3070 0.0137 0.0069; 0.6979 0.9811 0.0052; 0.6150 0.8201 0.2562; 0.7915 0.5321 0.9978", "H": "0.7706 0.6826 0.9985"}}, "run_times": ["a search with the learned potential PET-MAD, 2 runs (25 atoms): 80 to 88 s each on 16 vCPUs (Intel Xeon).", "a search with the learned potential PET-MAD, 2 runs (25 atoms): 176 to 207 s each on 32 vCPUs (AMD EPYC).", "PBEsol relaxation in VASP, 10 runs (25 atoms): 213 to 496 s each on 16 vCPUs (AMD EPYC, Intel Xeon).", "PBEsol forces on displaced atoms in VASP, 16 runs (25 atoms): 879 to 1,671 s each on 16 vCPUs (AMD EPYC, Intel Xeon).", "r²SCAN+rVV10 relaxation in VASP, 2 runs (25 atoms): 866 to 1,075 s each on 16 vCPUs (AMD EPYC).", "PBEsol permittivity and Born charges by perturbation theory in VASP, 3 runs (25 atoms): 1,414 to 3,271 s each on 16 vCPUs (AMD EPYC).", "r²SCAN+rVV10 forces on displaced atoms in VASP, 10 runs (25 atoms): 465 to 1,926 s each on 16 vCPUs (AMD EPYC, Intel Xeon).", "r²SCAN+rVV10 relaxation under constant forces in VASP, 2 runs (25 atoms): 1,225 to 1,860 s each on 16 vCPUs (AMD EPYC).", "r²SCAN+rVV10 levels on a fine mesh in VASP (25 atoms): 564 s on 16 vCPUs (AMD EPYC).", "PBEsol relaxation under constant forces in VASP, 2 runs (25 atoms): 299 to 617 s each on 16 vCPUs (AMD EPYC, Intel Xeon).", "PBEsol levels on a fine mesh in VASP, 3 runs (25 atoms): 213 to 275 s each on 16 vCPUs (AMD EPYC, Intel Xeon).", "LDA relaxation in VASP, 2 runs (25 atoms): 255 to 382 s each on 16 vCPUs (AMD EPYC, Intel Xeon).", "LDA forces on displaced atoms in VASP, 7 runs (25 atoms): 82 to 1,187 s each on 16 vCPUs (AMD EPYC, Intel Xeon).", "LDA permittivity and Born charges by perturbation theory in VASP (25 atoms): 1,301 s on 16 vCPUs (AMD EPYC).", "LDA relaxation under constant forces in VASP, 2 runs (25 atoms): 230 to 244 s each on 16 vCPUs (Intel Xeon).", "LDA levels on a fine mesh in VASP (25 atoms): 339 s on 16 vCPUs (Intel Xeon).", "HSE06 single point in VASP, 2 runs (25 atoms): 639 to 695 s each on 32 vCPUs (AMD EPYC, Intel Xeon).", "dielectric-dependent hybrid single point in VASP (25 atoms): 557 s on 32 vCPUs (Intel Xeon).", "r²SCAN+rVV10 permittivity and Born charges in finite fields in VASP (25 atoms): 1,772 s on 32 vCPUs (AMD EPYC)."]}